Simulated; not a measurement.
{"formula": "BaSnBi", "space_group": "Immm", "property": "optical response and colour of a metal", "method": {"name": "r²SCAN+rVV10", "program": "dft", "known_error": "In our tests on 21 metals, its reflectance near 633 nm missed the measured one by 4 percentage points in the median, but by 19 to 28 in copper, TiN and AuAl₂, and in an earlier test by 38 in VN."}, "notes": ["The spectrum is that of independent particles, without local fields or spin–orbit coupling. The free electrons' damping isn't calculated, but taken as 0.1 eV. The transitions between bands are smeared by 0.1 eV, and their lifetimes, which would smooth peaks and dips, are left out.", "A reflectance is a flat surface's at normal incidence, and the colour is that of its mirror reflection in daylight. They and ε are means over polarisations. The film is free-standing and has that mean ε, and the sunlight is AM1.5G. The sphere is far smaller than the wavelength, and a value for a range is a mean over photon energy. The dip is the lowest clear local minimum from 390 to 750 nm, and its place is only rough.", "The lowest plasmon is taken as the first energy at which ε₁ rises through zero with an ε₂ under 2, or under 5 if that zero is sharp. The strongest peak of energy loss can lie far higher. Over 8 eV ε₁ often grazes zero, so the plasmon can be many eV wide, and another zero could have counted. Its energy hasn't been tested against measurement."], "structure": {"cell": {"a": 5.26, "b": 9.016, "c": 9.546}, "sites": [["Ba", "4i", 0, 0, 0.2461], ["Sn", "4g", 0, 0.3415, 0], ["Bi", "4h", 0, 0.3249, 0.5]], "relaxed_in": "r²SCAN+rVV10", "starting_structure": "a calculated one from the Alexandria database"}, "values": {"unscreened_plasma_energy_of_free_electrons_eV": 3.33, "least_unscreened_plasma_energy_over_polarisations_eV": 3.07, "polarisation_of_plasmon_and_onset": "along b", "lowest_plasmon_eV": 10.5, "interband_onset_eV": null, "reflectance_percent": {"450 nm": 44, "550 nm": 40, "633 nm": 40, "650 nm": 40}, "permittivity_at_633_nm": {"ε1": 3.2, "ε2": 14}, "dip_in_reflectance": {"wavelength_nm": 620, "reflectance_percent": 40}, "interband_ε2": {"0.5 eV": 38, "0.75 eV": 19, "1 eV": 18, "1.25 eV": 19, "1.5 eV": 16, "2 eV": 14, "3 eV": 12, "5 eV": 7.4}, "colour_CIELAB": {"L*": 70, "a*": 0, "b*": -4, "C*": 4}, "sunlight_absorbed_by_an_opaque_piece_percent": 51, "daylight_through_a_10_nm_film_percent": 31, "width_of_hyperbolic_range_eV": 0.0, "absorption_of_a_small_sphere_in_water_um2_per_um3": {"400 to 700 nm": 14, "700 to 1350 nm": 10}, "mean_interband_ε2_from_800_to_2500_nm": 20}, "ground_state": {"method": "r²SCAN+rVV10", "program": "dft", "energy_above_hull_meV_per_atom": 83, "magnetic_order": "none"}, "notes_on_the_results": {"notes": ["The free electrons' plasma energy is 3.33 eV (3.4 along a, 3.5 along b and 3.1 along c). The plasmon is given for light polarised along b, where the crystal conducts best. That polarisation's ε₁ first rises through zero at 0.85 eV, but with an ε₂ of 21 that is too damped to count as a plasmon. The lowest zero that is sharp, or has little loss, is the plasmon at 10.50 eV.", "For light polarised along b, the ε₂ of the transitions between bands is already over 1 at 0.3 eV, the lowest energy that is looked at, so no onset is given. A clear window, in which it stays under 1 just above the plasmon, is looked for only where the plasmon lies under 5 eV.", "At 633 nm, by axis, ε is 3.8 + 18i along a, 3.2 + 19i along b and 2.6 + 3.9i along c. Depending on the polarisation, it reflects 49% along a, 50% along b and 20% along c, a contrast of 31 points by the unrounded values.", "Between 0.5 and 5 eV, a small sphere of it in water absorbs with its most prominent peak at 1.36 eV, where its cross-section for each volume is 15 μm² per μm³ and ε is −2.3 + 4.0i for the polarisation that absorbs most. By 5 eV that cross-section has risen further, to 69. The sphere's plasmon needs ε₁ near −3.5 and a small ε₂.", "From 2.35 eV to 5.23 eV, ε₁ is negative for one polarisation and positive for another, and that is the widest of several such stretches. But to count as hyperbolic it has to be larger in size than ε₂ in both, and no such range is 0.05 eV wide. Within that stretch it comes nearest at 4.40 eV, where ε is −5.4 + 7.2i along a, −3.3 + 7.5i along b and 4.7 + 6.3i along c."]}, "run_times": {"this_property": ["r²SCAN+rVV10 single point with independent-particle optics (6 atoms, 288 k-points, 144-point k-mesh for the optics, 110 bands, k·p interpolation between the k-points): 1.8 min on 4 vCPUs (Intel Xeon)."]}}